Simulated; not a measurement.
{"formula": "KNaAl2O(AsO4)2", "space_group": "Pnma", "property": "band gap under pressure", "method": {"name": "r²SCAN, from cells of slightly less and more volume with the shape and atoms relaxed, at 0 K", "program": "dft", "known_error": "In our tests of r²SCAN on nine mostly stiff crystals without moments, the gap's dE/d ln V was on average 1.0 eV from the measured one and its dE/dP 7 meV per GPa, though a soft crystal's error per GPa can be many times that."}, "notes": ["The remaining notes are on the crystal's structure and ground state.", "The gap in r²SCAN is typically 20 to 30% too narrow, by our tests."], "structure": {"cell": {"a": 8.256, "b": 5.515, "c": 16.95}, "sites": [["K", "4c", 0.0497, 0.25, 0.231], ["Na", "4c", 0.0797, 0.25, 0.6337], ["Al", "4a", 0, 0, 0], ["Al", "4c", 0.2187, 0.25, 0.4399], ["As", "4c", 0.1908, 0.25, 0.8516], ["As", "4c", 0.3306, 0.25, 0.0591], ["O", "4c", 0.0146, 0.25, 0.4824], ["O", "4c", 0.0424, 0.25, 0.924], ["O", "4c", 0.0996, 0.25, 0.7656], ["O", "4c", 0.3345, 0.25, 0.1559], ["O", "4c", 0.4425, 0.25, 0.4359], ["O", "8d", 0.188, 0.5037, 0.3666], ["O", "8d", 0.2282, -0.0012, 0.0258]], "relaxed_in": "r²SCAN", "starting_structure": "a measured one from the Crystallography Open Database"}, "values": {"gap_slope_with_pressure_meV_per_GPa": 49.5, "gap_slope_with_log_volume_eV": -3.21, "least_direct_gap_slope_with_log_volume_eV": -3.21, "hydrostatic_bulk_modulus_GPa": 64.9}, "ground_state": {"method": "r²SCAN", "program": "dft", "energy_above_hull_meV_per_atom": 9, "band_gap_eV": 4.57, "magnetic_order": "none"}, "notes_on_the_results": {"notes": ["With 2% less and more volume (steps of 0.02 in ln V), and the shape and atoms relaxed, the pressure changes by +1.38 and −1.21 GPa, which is a bulk modulus of 64.9 GPa. Each 1% of volume changes a by 0.21%, b by 0.17% and c by 0.62%.", "The r²SCAN gap changes by +64 meV when squeezed and by −64 meV when stretched, so dE/d ln V is −3.21 eV and dE/dP is 49.5 meV per GPa.", "The gap stays direct, so the least direct gap has nearly the same slope."]}, "run_times": {"this_property": ["r²SCAN relaxation in a fixed cell, 6 runs (60 atoms, 60 k-points): from 46 s (2 steps) to 96 s (6 steps) on 16 vCPUs (Intel Xeon), summing to 7.9 min.", "r²SCAN single point with band energies, 3 runs (60 atoms, 12 k-points): from 28 s (bands at 31 k-points) to 48 s (bands at 24 k-points) on 16 vCPUs (Intel Xeon), summing to 1.8 min.", "Together these used 2.6 vCPU-hours."]}}